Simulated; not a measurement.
{"material": "Pm-3m LuPd(110) on I4/mmm SrGa₄(101)", "family": "joints between two conductors", "design": {"substrate": "SrGa4", "film": "LuPd", "fit": 1}, "method": "One abrupt interface between two stoichiometric slabs in vacuum, at 0 K, with the film strained to the substrate. Indices are on the axes of each space group's standard setting. Each crystal was relaxed beforehand in r²SCAN+rVV10 in VASP. The learned potential PET-MAD ranked its faces and endings, and with D3 chose the arrangement, and but for magnetic metals and some other magnets set the film's thinning and inner displacements and each slab's far face, which DFT holds as they are. r²SCAN+rVV10 in our DFT code (PAW, 480 eV, dipole correction) relaxed up to 6 Å on each side of the interface, and the same atoms of each slab alone, for up to three pairs of endings. The values are those of the pair with the highest work of separation less the cost of its two cuts, which is the potential's less what the bare slabs gain in DFT.", "check_against_measurements": {"summary": "The works were compared with published values for 30 pairs. The 6 pairs of solid elements, whose values rest on estimated surface energies, were 0.27 J/m² off (root mean square), but the 24 of a metal on a carbide, nitride or boride, mostly measured as liquid drops and then raised by 28% (the median by which the solid metals' calculated surface energies exceed their liquids' measured surface tensions), were 1.3 J/m² too high on average, and their differences hardly beat predicting none (1.15 against 1.26 J/m²). The work functions of 41 faces, nearly all of elements, were 0.31 eV off, and 0.11 eV too low on average. Works between other compounds, and the distance, are unchecked. About a fifth of the library was added after this comparison: most of its magnets, ordered alloys and semimetals, every crystal of over 24 atoms, and those with Pr, Nd or a noble gas.", "properties": {"work of separation": {"bar": "missed, with an error in a change of 1.18 J/m², against a bar of 0.45 and 1.44 for predicting no change", "least_change_taken_as_resolved": "1.45 J/m²"}, "contact potential": {"bar": "missed, with an error in a change of 0.41 eV, against a bar of 0.30 and 0.82 for predicting no change", "least_change_taken_as_resolved": "0.45 eV"}}}, "known_limit": "Where our DFT code holds a lanthanide's 4f shell in the core, it uses pslibrary's PAW files with an added f projector. That projector was set by agreement with VASP, so a repeat in VASP isn't wholly independent.", "warnings": ["The 4f electrons of Lu are held in the core, as for a trivalent atom, by pslibrary's PAW files with an added f projector that was set by agreement with VASP.", "Nothing tests how far the two crystals would react in time, or whether this interface could be grown. Other faces, endings or oxygen contents can give very different values."], "substrate": {"formula": "SrGa4", "space_group": "I4/mmm", "lattice_lengths_A": [4.405, 4.405, 10.643], "face": "(101)", "cells_in_the_ending": 1, "outer_planes_before_relaxing": "Ga, Ga at 0.5 Å, Ga at 1.5 Å, Ga at 2.0 Å", "on_the_relaxed_bare_face": "each element's outermost atom lies at a depth of 0.0 Å for Ga and 3.0 Å for Sr", "bare_work_function_eV": 4.51}, "film": {"formula": "LuPd", "space_group": "Pm-3m", "lattice_lengths_A": [3.395, 3.395, 3.395], "face": "(110)", "cells_in_the_ending": 1, "outer_planes_before_relaxing": "LuPd, LuPd at 2.4 Å", "on_the_relaxed_bare_face": "each element's outermost atom lies at a depth of 0.0 Å for Lu and 0.2 Å for Pd", "note": "The lattice lengths are the unstrained crystal's, and the bare levels the strained film's.", "bare_work_function_eV": 3.56}, "fit": "6 cells of LuPd(110) on 4 of SrGa₄(101), with [1-11] along [11-1], in 101.5 Å² and 120 atoms; the film is strained by +4.9% and −1.1% in the plane and −1.6% along its normal", "values": {"work_of_separation_J_per_m2": 2.19, "shortest_distance_across_A": 2.47, "contact_potential_eV": -0.95}, "standard_errors": {}, "definitions": {"work_of_separation_J_per_m2": "The energy to part the interface into two relaxed slabs, with the film still strained.", "shortest_distance_across_A": "The shortest distance between an atom of the substrate and one of the film.", "contact_potential_eV": "The film's work function less the substrate's, on the bare faces that join."}, "search": ["the learned potential PET-MAD, with D3's dispersion, relaxed 30 placings of 3 pairs of endings, and has a work of separation of 2.33 J/m² for this one", "SrGa₄ ends, before relaxing and in one cell of its face, in Ga, Ga at 0.5 Å, Ga at 1.5 Å, Ga at 2.0 Å", "LuPd ends, before relaxing and in one cell of its face, in LuPd, LuPd at 2.4 Å"], "other_endings": ["in the same DFT with SrGa₄ ending in Ga, Ga at 0.5 Å, Sr at 1.6 Å, Ga at 2.6 Å, which ranks 0.10 J/m² behind: contact potential −0.66 eV and work of separation 2.18 J/m², with a bare work function of 4.22 eV for SrGa₄ and Pd–Ga nearest across (its joined cell's furthest atom, of Ga, moved 0.50 Å)", "in the same DFT with SrGa₄ ending in Sr, Ga at 1.0 Å, Ga at 1.6 Å, Ga at 2.5 Å, which ranks 0.97 J/m² behind: contact potential +1.26 eV and work of separation 1.21 J/m², with a bare work function of 2.30 eV for SrGa₄ and Pd–Ga nearest across (its joined cell's furthest atom, of Ga, moved 1.31 Å; less sure, for a rearranged joined cell)"], "bonding": "shortest distance across 2.47 Å (Pd–Ga, the film's atom first); contacts within 1.17 times their covalent radii and 0.7 Å of both atoms' shortest: Pd–Ga 10.8 per nm² at 2.47–2.97 Å, Lu–Ga 18.7 per nm² at 2.78–3.50 Å", "structure": {"cell_A": [[-2.203, 5.759, 0.0], [-15.418, -5.759, 0.0], [0.0, 0.0, 35.84]], "symbols": "Sr Ga Ga Ga Ga Sr Ga Ga Ga Ga Sr Ga Ga Ga Ga Sr Ga Ga Ga Ga Sr Ga Ga Ga Ga Sr Ga Ga Ga Ga Sr Ga Ga Ga Ga Sr Ga Ga Ga Ga Sr Ga Ga Ga Ga Sr Ga Ga Ga Ga Sr Ga Ga Ga Ga Sr Ga Ga Ga Ga Lu Pd Lu Pd Lu Pd Lu Pd Lu Pd Lu Pd Lu Pd Lu Pd Lu Pd Lu Pd Lu Pd Lu Pd Lu Pd Lu Pd Lu Pd Lu Pd Lu Pd Lu Pd Lu Pd Lu Pd Lu Pd Lu Pd Lu Pd Lu Pd Lu Pd Lu Pd Lu Pd Lu Pd Lu Pd Lu Pd", "substrate_atoms": 60, "positions_from_the_learned_potential_A": [[-11.02, 0.56, 6.86], [-8.81, -1.83, 7.41], [-8.81, 2.73, 8.09], [-8.81, 0.33, 9.16], [-6.61, -1.0, 9.71], [-11.02, 2.37, 10.7], [-8.81, -0.07, 11.75], [-6.61, -1.37, 12.29], [-8.82, 2.09, 13.29], [-11.0, 0.71, 13.82], [-8.78, -1.67, 14.76], [-8.93, 1.72, 15.86], [-10.99, -0.03, 16.42], [-6.78, -1.71, 17.46], [-10.93, 2.11, 17.61], [-6.61, 0.56, 6.86], [-6.61, 3.93, 7.41], [-4.41, 2.73, 8.09], [-4.41, 0.33, 9.16], [-4.41, 4.76, 9.71], [-6.61, 2.37, 10.7], [-4.41, -0.07, 11.75], [-4.41, 4.39, 12.29], [-4.43, 2.11, 13.33], [-6.65, 0.82, 13.81], [-4.46, -1.43, 14.73], [-4.52, 1.84, 15.93], [-6.78, 0.51, 16.49], [-4.33, 4.0, 17.54], [-6.7, 2.91, 17.49], [-2.21, 0.56, 6.86], [-2.2, 3.93, 7.41], [-15.42, -3.03, 8.09], [-15.42, -5.43, 9.16], [-15.42, -1.0, 9.71], [-2.21, 2.37, 10.7], [-2.2, 5.69, 11.75], [-15.42, -1.37, 12.29], [-15.41, -3.7, 13.22], [-2.19, 0.81, 13.82], [-2.22, 4.13, 14.79], [-15.37, -4.22, 15.8], [-2.29, 0.45, 16.46], [-15.2, -2.07, 17.18], [-2.01, 2.65, 17.69], [-15.42, 0.56, 6.86], [-13.22, -1.83, 7.41], [-11.01, -3.03, 8.09], [-13.22, 0.33, 9.16], [-11.02, -1.0, 9.71], [-13.22, -3.39, 10.7], [-13.22, -0.07, 11.75], [-11.01, -1.37, 12.29], [-10.97, -3.71, 13.18], [-15.39, 0.74, 13.76], [-13.14, -1.82, 14.75], [-13.09, 1.39, 15.69], [-15.29, 0.21, 16.32], [-11.02, -2.41, 17.26], [-13.3, -3.61, 17.86], [-5.12, 1.58, 28.98], [-4.01, -1.31, 28.75], [-4.56, 3.98, 26.57], [-6.76, 2.06, 26.7], [-5.11, 1.59, 24.26], [-4.01, -1.29, 24.26], [-4.58, 3.9, 21.98], [-6.62, 1.87, 21.77], [-5.01, 1.37, 19.23], [-6.13, 4.23, 19.69], [-8.42, 2.54, 28.98], [-7.32, -0.35, 28.75], [-5.66, -0.82, 26.57], [-7.86, -2.74, 26.7], [-8.41, 2.55, 24.26], [-7.31, -0.33, 24.26], [-5.59, -0.91, 21.93], [-7.85, -2.74, 21.93], [-8.43, 2.22, 19.61], [-7.08, -0.45, 19.74], [-12.82, -1.3, 28.98], [-11.72, -4.19, 28.75], [-12.27, 1.1, 26.57], [-14.47, -0.82, 26.7], [-12.82, -1.29, 24.26], [-11.72, -4.17, 24.26], [-12.35, 1.18, 21.97], [-14.49, -0.76, 21.62], [-12.85, -0.99, 19.15], [-11.55, -3.96, 19.65], [-9.52, -2.26, 28.98], [-10.62, 0.61, 28.75], [-8.96, 0.14, 26.57], [-11.17, -1.78, 26.7], [-9.51, -2.25, 24.26], [-10.61, 0.63, 24.26], [-8.95, 0.15, 22.03], [-11.32, -1.57, 21.76], [-9.46, -1.88, 19.64], [-10.79, 0.77, 19.81], [-16.13, -0.34, 28.98], [-15.03, -3.23, 28.75], [-13.37, -3.7, 26.57], [-0.16, 0.14, 26.7], [-16.12, -0.33, 24.26], [-15.02, -3.21, 24.26], [-13.39, -3.6, 21.74], [-0.08, 0.12, 21.8], [-16.21, -0.35, 19.35], [-15.24, -3.15, 19.59], [-1.81, 0.62, 28.98], [-2.91, 3.49, 28.75], [-1.26, 3.02, 26.57], [-3.46, 1.1, 26.7], [-1.8, 0.63, 24.26], [-2.91, 3.51, 24.26], [-1.24, 3.04, 21.96], [-3.51, 1.09, 21.79], [-1.82, 0.47, 19.62], [-2.98, 3.49, 19.81]], "relaxed_positions_A": [[-11.02, 0.56, 6.86], [-8.81, -1.83, 7.41], [-8.81, 2.73, 8.09], [-8.81, 0.33, 9.16], [-6.61, -1.0, 9.71], [-11.02, 2.37, 10.7], [-8.81, -0.07, 11.75], [-6.61, -1.37, 12.29], [-8.82, 2.08, 13.27], [-11.0, 0.72, 13.82], [-8.78, -1.67, 14.77], [-8.93, 1.69, 15.87], [-10.98, -0.04, 16.41], [-6.83, -1.76, 17.49], [-10.97, 2.09, 17.63], [-6.61, 0.56, 6.86], [-6.61, 3.93, 7.41], [-4.41, 2.73, 8.09], [-4.41, 0.33, 9.16], [-4.41, 4.76, 9.71], [-6.61, 2.37, 10.7], [-4.41, -0.07, 11.75], [-4.41, 4.39, 12.29], [-4.43, 2.09, 13.31], [-6.65, 0.82, 13.83], [-4.45, -1.46, 14.74], [-4.51, 1.79, 15.96], [-6.78, 0.49, 16.54], [-4.38, 3.99, 17.56], [-6.72, 2.89, 17.52], [-2.21, 0.56, 6.86], [-2.2, 3.93, 7.41], [-15.42, -3.03, 8.09], [-15.42, -5.43, 9.16], [-15.42, -1.0, 9.71], [-2.21, 2.37, 10.7], [-2.2, 5.69, 11.75], [-15.42, -1.37, 12.29], [-15.41, -3.71, 13.23], [-2.2, 0.81, 13.82], [-2.22, 4.12, 14.8], [-15.35, -4.26, 15.84], [-2.27, 0.43, 16.45], [-15.2, -2.11, 17.22], [-2.09, 2.64, 17.69], [-15.42, 0.56, 6.86], [-13.22, -1.83, 7.41], [-11.01, -3.03, 8.09], [-13.22, 0.33, 9.16], [-11.02, -1.0, 9.71], [-13.22, -3.39, 10.7], [-13.22, -0.07, 11.75], [-11.01, -1.37, 12.29], [-10.97, -3.71, 13.19], [-15.38, 0.75, 13.79], [-13.15, -1.82, 14.76], [-13.08, 1.38, 15.71], [-15.28, 0.17, 16.35], [-11.02, -2.39, 17.26], [-13.27, -3.62, 17.87], [-5.11, 1.56, 28.98], [-4.01, -1.33, 28.75], [-4.56, 3.96, 26.57], [-6.76, 2.04, 26.7], [-5.1, 1.57, 24.25], [-4.0, -1.31, 24.25], [-4.59, 3.9, 21.95], [-6.61, 1.83, 21.78], [-4.99, 1.35, 19.26], [-6.16, 4.28, 19.67], [-8.42, 2.52, 28.98], [-7.31, -0.37, 28.75], [-5.66, -0.84, 26.57], [-7.86, -2.76, 26.7], [-8.41, 2.53, 24.25], [-7.31, -0.35, 24.25], [-5.62, -0.91, 21.92], [-7.86, -2.76, 21.97], [-8.43, 2.19, 19.66], [-7.05, -0.42, 19.72], [-12.82, -1.32, 28.98], [-11.72, -4.21, 28.75], [-12.27, 1.08, 26.57], [-14.47, -0.84, 26.7], [-12.81, -1.31, 24.25], [-11.71, -4.19, 24.25], [-12.32, 1.16, 21.96], [-14.5, -0.76, 21.64], [-12.86, -0.99, 19.2], [-11.49, -3.93, 19.64], [-9.52, -2.28, 28.98], [-10.62, 0.59, 28.75], [-8.96, 0.12, 26.57], [-11.16, -1.8, 26.7], [-9.51, -2.27, 24.25], [-10.61, 0.61, 24.25], [-8.95, 0.13, 22.04], [-11.32, -1.56, 21.76], [-9.43, -1.88, 19.65], [-10.79, 0.74, 19.8], [-16.13, -0.36, 28.98], [-15.02, -3.25, 28.75], [-13.37, -3.72, 26.57], [-0.15, 0.12, 26.7], [-16.12, -0.35, 24.25], [-15.02, -3.23, 24.25], [-13.37, -3.63, 21.74], [-0.08, 0.1, 21.81], [-16.2, -0.36, 19.37], [-15.24, -3.19, 19.6], [-1.81, 0.6, 28.98], [-2.91, 3.47, 28.75], [-1.25, 3.0, 26.57], [-3.46, 1.08, 26.7], [-1.8, 0.61, 24.25], [-2.9, 3.49, 24.25], [-1.24, 3.01, 21.95], [-3.51, 1.06, 21.82], [-1.81, 0.47, 19.61], [-2.95, 3.55, 19.82]], "largest_force_eV_per_A": 0.015}, "run_times": ["structure search with the learned potential PET-MAD and D3 (120 atoms): 199 s on 16 vCPUs (AMD EPYC).", "r²SCAN+rVV10 relaxation of a slab in our DFT code, 4 runs (60 to 120 atoms): 678 to 4,892 s each on 16 vCPUs (Intel Xeon).", "r²SCAN+rVV10 single point of a slab in our DFT code, 4 runs (60 to 120 atoms): 209 to 1,842 s each on 16 vCPUs (Intel Xeon).", "r²SCAN+rVV10 relaxation of a slab in our DFT code, 3 runs (60 atoms): 99 to 159 s each on 16 vCPUs (Intel Xeon).", "r²SCAN+rVV10 single point of a slab in our DFT code, 3 runs (60 atoms): 85 to 97 s each on 16 vCPUs (Intel Xeon)."]}